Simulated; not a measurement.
{"series": "Selective deposition: a molecule's loss from a layer of SiPh(OMe)₃ [trimethoxy(phenyl)silane] on each surface, by heat", "what_changes": "the surface", "about": "These values are gathered from the members' own records, and the series may have further members that aren't given here. A pair of members is compared in the methods that have both. The methods disagree on it if two put it in opposite orders, each by more than any stated margin, and it's otherwise too close to tell if one is within that margin. Signs are counted likewise. A percentage is null where the mean size is within the margin. Agreement between methods doesn't show that they're right.", "quantities": [{"quantity": "the energy of the fastest reaction's top, from the reactants, in eV", "methods_and_checks": ["Each member is the first loss from one small, full layer, of a molecule from its better-held half (or of the nearest pairs, for a disulfide). A molecule's going back as it came is left out of the losses by heat. Which sorts were searched depends on what lies near those molecules, such as a proton of the face's, so a difference between members may be their packings' doing. A lower path, or another reaction altogether, may exist. Plane-wave PAW DFT on slabs in the DFT code. Learned potentials proposed the structures, r²SCAN+rVV10 converged them, and any other method is a single point on those. Energies have no zero-point terms. The fastest of the searched reactions is taken for each member, by transition-state theory at 250 °C and 10 Pa, so its sort can change along the series. No rate can exceed the gas's collisions with a site. A star marks what is bound to the surface, and an amorphous face is one small patch, whose sites may not be typical. A product can fall back until its by-product leaves, or until a further step uses it up, which is assumed to take a second. An H atom that splits off an arriving molecule on a metal is assumed not to return. This method's transition states missed our check against measurements: r²SCAN+rVV10 put 18 of 19, mostly of small molecules on silicon and metals, lower against the gas than experiments do, and was off by 0.38 eV on average (76% of their mean size, or 3.7 decades in a rate at 250 °C), and rev-vdW-DF2 by 0.30 eV (59%). A second check judged r²SCAN+rVV10's mean errors by pass marks that we fixed beforehand. Its measurements are mostly of small molecules, and its desorptions mostly of weakly bound ones, near 200 K. The 55 free-energy barriers to desorption from metals were 22% off, mostly too high, which passes, but is no better than guessing one value for all (rev-vdW-DF2 was 30% off, mostly too low, and misses). Without Au and Ag r²SCAN+rVV10's error is 32%, which would miss. The 31 on bare oxides and graphite were 18% off, which passes (rev-vdW-DF2 was 29% off, and misses). The 20 prefactors of desorption were 1.5 decades off, mostly too high, which only just passes, but is no better than guessing one value for all. The 16 free-energy barriers to a first reaction on metals were 26% off, mostly too low, which misses (rev-vdW-DF2 was 26% off, mostly too low, and misses). The 14 free-energy barriers to a layer's decomposition on metals were 51% off, mostly too high, which misses, and is no better than guessing one value for all (rev-vdW-DF2 was 50% off, and misses). The worst was four times too high, in a perfect layer that left its fragments no free site, and 3 more layers gave no value. The 10 chances that a precursor reacts at a collision were 4.2 decades off, too high in 8, which misses, and is no better than guessing one value for all (rev-vdW-DF2 was 4.0 decades off, too high in 8, and misses). About half of those references are our estimates from the dose that saturates a face, whereas the calculation is for its best site. The 12 chances that H₂ or CH₄ reacts at a collision with a metal were 1.6 decades off, too high in 12, which passes (rev-vdW-DF2 was 1.0 decades off, too high in 10, and passes). The 43 full layers' densities were 27% off, which misses. On metals the outcome was right for 42 of 43 molecules that react on heating, and 18 of 27 that leave whole, which misses. Another 5 of its slowest cases hadn't ended. No rate was checked for a precursor of Mo, Ru or Hf, on a native oxide, or for any precursor on a layer. These are calculated steps on ideal slabs, and no forecast of whether or where a film grows, even where the methods agree. A rule that we built on such steps called 22 of 50 published cases of selective deposition rightly (44%), where always saying “no selectivity” gets 25."], "members": [{"member": "amorphous Al₂O₃ with 7.2 OH per nm²", "note": "C₈H₁₁O₃Si* + H* → C₈H₁₂O₃Si. In r²SCAN+rVV10 its products lie 1.41 eV above that top, which can matter more to its rate.", "r²SCAN+rVV10": 0.64, "rev-vdW-DF2": 0.56, "optB88-vdW": 0.58, "HSE06-D3(BJ)": 0.68, "ωB97M-V": 0.71}, {"member": "amorphous HfO₂ with 6.7 OH per nm²", "note": "C₈H₁₁O₃Si* + H* → C₈H₁₂O₃Si. Its top has no imaginary vibration among the atoms that were moved, so it's very flat, or needs more of the face to move. In r²SCAN+rVV10 its products lie 0.97 eV above that top, which can matter more to its rate. The layer is crowded, in that its weakest molecule gains 0.6 eV less than a lone one in r²SCAN+rVV10. Any one molecule's loss can relieve that, so a fast loss may only thin the layer.", "r²SCAN+rVV10": 1.23, "rev-vdW-DF2": 1.1, "optB88-vdW": 1.14, "HSE06-D3(BJ)": 1.13, "ωB97M-V": 1.26}, {"member": "amorphous SiO₂ with 4.1 OH per nm²", "note": "C₈H₁₁O₂Si* + H* → C₆H₆ + C₂H₆O₂Si*. The layer is crowded, in that its weakest molecule gains 0.4 eV less than a lone one in r²SCAN+rVV10. Any one molecule's loss can relieve that, so a fast loss may only thin the layer.", "r²SCAN+rVV10": 1.72, "rev-vdW-DF2": 1.67, "optB88-vdW": 1.67, "HSE06-D3(BJ)": 1.93, "ωB97M-V": 1.82}], "agreement": {"margin": 0.03, "all methods": {"on_each_member's_sign": {"agree": 3, "disagree": 0}, "on_each_pair's_order": {"agree": 3, "disagree": 0}}, "rev-vdW-DF2 against r²SCAN+rVV10": {"on_each_member's_sign": {"agree": 3, "disagree": 0}, "on_each_pair's_order": {"agree": 3, "disagree": 0}, "mean_difference": -0.0867, "mean_absolute_difference_as_percent_of_the_mean_size": 7.2, "mean_absolute_difference_in_changes_between_members_as_percent_of_their_mean_size": 7.4}, "optB88-vdW against r²SCAN+rVV10": {"on_each_member's_sign": {"agree": 3, "disagree": 0}, "on_each_pair's_order": {"agree": 3, "disagree": 0}, "mean_difference": -0.0667, "mean_absolute_difference_as_percent_of_the_mean_size": 5.6, "mean_absolute_difference_in_changes_between_members_as_percent_of_their_mean_size": 3.7}, "HSE06-D3(BJ) against r²SCAN+rVV10": {"on_each_member's_sign": {"agree": 3, "disagree": 0}, "on_each_pair's_order": {"agree": 3, "disagree": 0}, "mean_difference": 0.05, "mean_absolute_difference_as_percent_of_the_mean_size": 9.7, "mean_absolute_difference_in_changes_between_members_as_percent_of_their_mean_size": 28.7}, "ωB97M-V against r²SCAN+rVV10": {"on_each_member's_sign": {"agree": 3, "disagree": 0}, "on_each_pair's_order": {"agree": 3, "disagree": 0}, "mean_difference": 0.0667, "mean_absolute_difference_as_percent_of_the_mean_size": 5.6, "mean_absolute_difference_in_changes_between_members_as_percent_of_their_mean_size": 6.5}}}, {"quantity": "the fastest reaction's effective free-energy barrier G at 250 °C, in eV, such that its rate for a site is (kT/h) exp(−G/kT)", "methods_and_checks": ["Each member is the first loss from one small, full layer, of a molecule from its better-held half (or of the nearest pairs, for a disulfide). A molecule's going back as it came is left out of the losses by heat. Which sorts were searched depends on what lies near those molecules, such as a proton of the face's, so a difference between members may be their packings' doing. A lower path, or another reaction altogether, may exist. Plane-wave PAW DFT on slabs in the DFT code. Learned potentials proposed the structures, r²SCAN+rVV10 converged them, and any other method is a single point on those. Energies have no zero-point terms. The fastest of the searched reactions is taken for each member, by transition-state theory at 250 °C and 10 Pa, so its sort can change along the series. No rate can exceed the gas's collisions with a site. A star marks what is bound to the surface, and an amorphous face is one small patch, whose sites may not be typical. A product can fall back until its by-product leaves, or until a further step uses it up, which is assumed to take a second. An H atom that splits off an arriving molecule on a metal is assumed not to return. This method's transition states missed our check against measurements: r²SCAN+rVV10 put 18 of 19, mostly of small molecules on silicon and metals, lower against the gas than experiments do, and was off by 0.38 eV on average (76% of their mean size, or 3.7 decades in a rate at 250 °C), and rev-vdW-DF2 by 0.30 eV (59%). A second check judged r²SCAN+rVV10's mean errors by pass marks that we fixed beforehand. Its measurements are mostly of small molecules, and its desorptions mostly of weakly bound ones, near 200 K. The 55 free-energy barriers to desorption from metals were 22% off, mostly too high, which passes, but is no better than guessing one value for all (rev-vdW-DF2 was 30% off, mostly too low, and misses). Without Au and Ag r²SCAN+rVV10's error is 32%, which would miss. The 31 on bare oxides and graphite were 18% off, which passes (rev-vdW-DF2 was 29% off, and misses). The 20 prefactors of desorption were 1.5 decades off, mostly too high, which only just passes, but is no better than guessing one value for all. The 16 free-energy barriers to a first reaction on metals were 26% off, mostly too low, which misses (rev-vdW-DF2 was 26% off, mostly too low, and misses). The 14 free-energy barriers to a layer's decomposition on metals were 51% off, mostly too high, which misses, and is no better than guessing one value for all (rev-vdW-DF2 was 50% off, and misses). The worst was four times too high, in a perfect layer that left its fragments no free site, and 3 more layers gave no value. The 10 chances that a precursor reacts at a collision were 4.2 decades off, too high in 8, which misses, and is no better than guessing one value for all (rev-vdW-DF2 was 4.0 decades off, too high in 8, and misses). About half of those references are our estimates from the dose that saturates a face, whereas the calculation is for its best site. The 12 chances that H₂ or CH₄ reacts at a collision with a metal were 1.6 decades off, too high in 12, which passes (rev-vdW-DF2 was 1.0 decades off, too high in 10, and passes). The 43 full layers' densities were 27% off, which misses. On metals the outcome was right for 42 of 43 molecules that react on heating, and 18 of 27 that leave whole, which misses. Another 5 of its slowest cases hadn't ended. No rate was checked for a precursor of Mo, Ru or Hf, on a native oxide, or for any precursor on a layer. These are calculated steps on ideal slabs, and no forecast of whether or where a film grows, even where the methods agree. A rule that we built on such steps called 22 of 50 published cases of selective deposition rightly (44%), where always saying “no selectivity” gets 25."], "members": [{"member": "amorphous Al₂O₃ with 7.2 OH per nm²", "note": "C₈H₁₁O₃Si* + H* → C₈H₁₂O₃Si. In r²SCAN+rVV10 its products lie 1.41 eV above that top, which can matter more to its rate. In r²SCAN+rVV10 that rate is 10^2.0 s⁻¹.", "r²SCAN+rVV10": 1.14, "rev-vdW-DF2": 0.89, "optB88-vdW": 1.27, "HSE06-D3(BJ)": 1.3, "ωB97M-V": 1.2}, {"member": "amorphous HfO₂ with 6.7 OH per nm²", "note": "C₈H₁₁O₃Si* + H* → C₈H₁₂O₃Si. Its top has no imaginary vibration among the atoms that were moved, so it's very flat, or needs more of the face to move. In r²SCAN+rVV10 its products lie 0.97 eV above that top, which can matter more to its rate. In r²SCAN+rVV10 that rate is 10^1.2 s⁻¹. The layer is crowded, in that its weakest molecule gains 0.6 eV less than a lone one in r²SCAN+rVV10. Any one molecule's loss can relieve that, so a fast loss may only thin the layer.", "r²SCAN+rVV10": 1.23, "rev-vdW-DF2": 1.07, "optB88-vdW": 1.36, "HSE06-D3(BJ)": 1.23, "ωB97M-V": 1.38}, {"member": "amorphous SiO₂ with 4.1 OH per nm²", "note": "C₈H₁₁O₂Si* + H* → C₆H₆ + C₂H₆O₂Si*. In r²SCAN+rVV10 that rate is 10^-4.1 s⁻¹. The layer is crowded, in that its weakest molecule gains 0.4 eV less than a lone one in r²SCAN+rVV10. Any one molecule's loss can relieve that, so a fast loss may only thin the layer.", "r²SCAN+rVV10": 1.77, "rev-vdW-DF2": 1.72, "optB88-vdW": 1.72, "HSE06-D3(BJ)": 1.98, "ωB97M-V": 1.87}], "agreement": {"margin": 0.05, "all methods": {"on_each_member's_sign": {"agree": 3, "disagree": 0}, "on_each_pair's_order": {"agree": 2, "disagree": 1}}, "rev-vdW-DF2 against r²SCAN+rVV10": {"on_each_member's_sign": {"agree": 3, "disagree": 0}, "on_each_pair's_order": {"agree": 3, "disagree": 0}, "mean_difference": -0.153, "mean_absolute_difference_as_percent_of_the_mean_size": 11.1, "mean_absolute_difference_in_changes_between_members_as_percent_of_their_mean_size": 31.7}, "optB88-vdW against r²SCAN+rVV10": {"on_each_member's_sign": {"agree": 3, "disagree": 0}, "on_each_pair's_order": {"agree": 3, "disagree": 0}, "mean_difference": 0.07, "mean_absolute_difference_as_percent_of_the_mean_size": 7.5, "mean_absolute_difference_in_changes_between_members_as_percent_of_their_mean_size": 28.6}, "HSE06-D3(BJ) against r²SCAN+rVV10": {"on_each_member's_sign": {"agree": 3, "disagree": 0}, "on_each_pair's_order": {"agree": 2, "disagree": 1}, "mean_difference": 0.123, "mean_absolute_difference_as_percent_of_the_mean_size": 8.9, "mean_absolute_difference_in_changes_between_members_as_percent_of_their_mean_size": 33.3}, "ωB97M-V against r²SCAN+rVV10": {"on_each_member's_sign": {"agree": 3, "disagree": 0}, "on_each_pair's_order": {"agree": 3, "disagree": 0}, "mean_difference": 0.103, "mean_absolute_difference_as_percent_of_the_mean_size": 7.5, "mean_absolute_difference_in_changes_between_members_as_percent_of_their_mean_size": 14.3}}}]}